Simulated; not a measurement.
{"property": "adsorption energy", "adsorbate": "SiHMe3", "adsorbate_name": "trimethylsilane", "adsorbate_formula": "C3H10Si", "surface": "TiN(111), with a full layer of O in the places of the next N, and H on one O in three", "series": ["Adsorption of trimethylsilyl compounds, Me3SiX, on TiN(111), with a full layer of O in the places of the next N, and H on one O in three, changing the group X", "Adsorption of the methylsilanes on TiN(111), with a full layer of O in the places of the next N, and H on one O in three, changing the number of methyl groups", "Adsorption of SiHMe3 on the metals, nitrides and oxides that meet in selective deposition, changing the surface", "Adsorption of SiHMe3 on TiN(111), changing how the surface is ended"], "definition": "The energy of the slab with one adsorbate, less those of the relaxed clean slab and the free adsorbate, so that a negative one means binding. It has no zero-point, thermal or spin–orbit term.", "method": "Plane-wave PAW DFT, with a dipole correction and Gaussian smearing of 0.2 eV, extrapolated to none. r²SCAN+rVV10 relaxed the slabs at a cutoff of 570 eV with a shifted 2×2 mesh, and their energies are single points with a shifted 3×3 mesh. rev-vdW-DF2 and vdW-DF2 each relaxed the lowest structure and its references again, with no search of its own (so a looser form may be lower in it) and with the slab scaled to its own lattice, at 510 eV (570 for vdW-DF2). The free adsorbate is in a box, at Γ with 0.01 eV of smearing, relaxed from a conformer that the learned potential OrbMol chose. The DFT code's cutoffs are the middle of a smooth edge, and its single points have its search for lower electronic states. The slab's runs have no spin.", "slab": "The slab was cut from the bulk crystal, with 7 atomic layers, of which 4 are Ti. The lowest 3 are held at the bulk's places. A held layer of O covers its back. Its cell has 48 Ti, 36 N, 24 O and 4 H, and one adsorbate on one side, which is 1.08 per nm².", "search": "The learned potential PET-MAD with D3 and another learned potential proposed poses from 240 starts and 48 further moves. DFT took a few steps in 10 trials, and went on to relax 4. The search was for the whole molecule, and didn't look for its reactions, whose products may lie much lower. Starts were put in contact, so a barrier may lie between the gas and a structure here.", "known_errors": "This sort of face wasn't checked against measurements. On others r²SCAN+rVV10 mostly bound small adsorbates too strongly, with mean errors of 23% for atoms, radicals and CO on bare metals, 31% for other molecules there and 41% on bare conducting compounds. Against the RPA on its own structures, on Cu, Ru, Mo and TiN, r²SCAN+rVV10 bound molecules more strongly by 0.42 eV on average (44%, in 38 cases), and atoms and radicals by 0.45 eV (12%, in 17). rev-vdW-DF2 did so by 21% and 13%. In 70 random cases, two searches that were at least as thorough as this one differed by over 0.05 eV in five (by up to 1.2 eV, or about 50%), and in a sixth only one of them found a minimum with the molecule whole. So a lower structure is missed in a few per cent or more. In 25 cases, 1.3 to 2 times the area moved the energy by 0.02 eV on average (1%), and 0.19 at most. On ten metallic faces two more held layers moved CO's and O's energies by 0.06 eV on average (2%), and by 0.13 at most.", "notes": ["The full, ordered layer is an idealised ending."], "adsorption_energy_eV": {"r²SCAN+rVV10": -0.51, "rev-vdW-DF2": -0.45, "vdW-DF2": -0.47}, "agreement": "The 3 functionals agree on the sign. They span 0.06 eV, or 12% of r²SCAN+rVV10's value.", "log10_of_the_desorption_rate_per_s": {"about": "Only an estimate, which takes the binding energy for the barrier. Its prefactor of 1e16 per second is assumed, and could be off by two or three powers of ten. Each 0.1 eV of error in the energy is about another, and r²SCAN+rVV10 mostly binds too strongly, so the true rate is probably higher, and may lie outside the range. A reaction may come first.", "150 °C": {"r²SCAN+rVV10": 10, "range_over_the_functionals": [10, 11]}, "300 °C": {"r²SCAN+rVV10": 12, "range_over_the_functionals": [12, 12]}}, "in_r²SCAN+rVV10": {"geometry": {"about": "A bond here is a distance within 0.4 Å of the sum of two covalent radii, or 0.3 Å with H.", "binding": "No atom of it is within bonding distance of the surface, and it has no ordinary hydrogen bond.", "pair_that_comes_nearest_to_a_bond_ang": {"adsorbate H to surface H": 2.05}, "height_of_its_lowest_C_over_the_outermost_O_ang": 3.07, "largest_move_in_the_slab_but_for_H_ang": {"O": 0.01}, "shortest_distance_to_its_periodic_images_ang": 6.12}, "parts_of_the_energy_eV": {"straining_the_slab": 0.0, "straining_the_adsorbate": 0.04, "between_its_periodic_images_without_the_slab": 0.0, "joining_the_two_in_those_shapes": -0.55}, "rVV10's_term_within_the_whole_eV": -0.33, "bader_charges_e": {"net_on_the_adsorbate's_atoms": 0.02}, "dipole_of_the_free_adsorbate_debye": 0.62, "work_function_clean_and_covered_eV": [3.53, 3.74], "structure": {"about": "In Å, from the slab's nearest atom, with z along the outward normal.", "cell_ang": [[10.347, 0.0, 0.0], [-5.174, 8.961, 0.0], [0.0, 0.0, 31.0]], "adsorbate": ["Si 0.03 -2.98 2.64", "H 0.03 -2.98 4.13", "C -0.97 -4.44 2.03", "H -0.73 -5.35 2.58", "H -0.74 -4.62 0.98", "H -2.04 -4.25 2.15", "C 1.80 -3.11 2.03", "H 2.17 -4.13 2.15", "H 2.47 -2.45 2.58", "H 1.84 -2.82 0.98", "C -0.73 -1.38 2.03", "H -0.03 -0.54 2.14", "H -1.01 -1.49 0.98", "H -1.64 -1.12 2.58"], "nearest_atoms_of_the_slab": ["H 0.00 0.00 0.00", "H 2.61 -4.45 0.00", "H -2.54 -4.49 0.00", "O 0.03 -5.96 -1.07", "O 2.61 -1.48 -1.07", "O -2.56 -1.48 -1.07", "O 2.61 -4.47 -0.96", "O 0.03 0.02 -0.96", "O -2.56 -4.47 -0.96", "O 0.02 -2.97 -1.07", "Ti -1.66 -2.90 -2.09", "Ti 0.81 -4.46 -2.10", "Ti 0.93 -1.54 -2.10", "Ti 3.52 -2.90 -2.09", "Ti -1.66 -6.03 -2.09", "Ti -1.78 0.02 -2.09"]}}, "as_the_other_functionals_relaxed_it": {"rev-vdW-DF2": {"lattice_longer_by_percent": 0.1, "distance_from_its_H_to_H_ang": 2.08}, "vdW-DF2": {"lattice_longer_by_percent": 2.5, "distance_from_its_H_to_H_ang": 2.16}}, "orbital_levels_from_the_vacuum_eV": {"about": "An empty level within 1.2 eV of the vacuum is left out.", "r²SCAN+rVV10": {"free_adsorbate": {"highest_filled": -7.49}}}, "runs_below": "They are those on the slab with its adsorbate, and any that ran out of memory. The references' had like inputs, and are left out with their warnings. The first steps were stopped after six on purpose, which the DFT code can call a failure.", "run_times": ["relaxations with a learned potential, and not DFT (126 atoms): 41 s on one shared H100.", "search for poses with the learned potential PET-MAD-S 1.6.0 and D3 (126 atoms): 873 s on 16 vCPUs (Intel Xeon).", "r²SCAN+rVV10 first steps from several poses in the DFT code, 3 runs (126 atoms): 378 to 920 s each on 8 vCPUs (AMD EPYC).", "r²SCAN+rVV10 relaxation, 4 runs (126 atoms): 99 to 190 s each on 8 vCPUs (AMD EPYC, Intel Xeon).", "run in the DFT code that needed more memory, 2 runs: 444 to 659 s each on 8 vCPUs (AMD EPYC).", "r²SCAN+rVV10 single point (126 atoms): 902 s on 16 vCPUs (Intel Xeon).", "r²SCAN+rVV10 single point, 3 runs (126 atoms): 433 to 593 s each on 8 vCPUs (AMD EPYC).", "rev-vdW-DF2 relaxation (126 atoms): 392 s on 8 vCPUs (AMD EPYC).", "rev-vdW-DF2 single point (126 atoms): 122 s on 8 vCPUs (AMD EPYC).", "vdW-DF2 relaxation (126 atoms): 552 s on 8 vCPUs (AMD EPYC).", "vdW-DF2 single point (126 atoms): 102 s on 16 vCPUs (AMD EPYC)."]}